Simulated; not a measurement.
{"fragment": "CH3", "formula": "CH3", "covered_by": "F*, 8 in the cell, or 5.1 a nm²", "face": "PtSi(011)", "about": "Part of a network of reactions for the thermal atomic layer deposition of PtSi on itself. The slab was cut from the crystal at rev-vdW-DF2's lattice (a = 5.657, b = 3.626, c = 5.967 Å), and is 8.2 Å thick, with its lowest 50% of atoms held and Si outermost. In rev-vdW-DF2 it had the lowest surface energy of 37 endings of 9 low-index faces that aren't polar, each in its smallest cell, at chemical potentials midway between those of the film's equilibria with its two neighbouring solids. In rev-vdW-DF2's tests of this slab with Cl, CO and an adatom, a finer k-mesh than the energies' moved an energy of adsorption by up to 0.02 eV (1.4%), and more held layers by 0.11 eV (9.7%), where the percentages are of those energies' mean size.", "method": "Plane-wave PAW DFT in our DFT code. rev-vdW-DF2 made the structures and vibrations, from starts that learned potentials proposed, and r²SCAN+rVV10, optB88-vdW and RPBE are single points on those structures. optB88-vdW is close kin to rev-vdW-DF2, so their agreement shows little. RPBE has no dispersion, so it binds large fragments too weakly, to the slab and to each other. A star marks what is adsorbed. Energies are electronic, with no zero-point energy unless they say so. PET-MAD ran with D3 dispersion. The slab is Pt48Si48, with its lowest 48 atoms held, in a cell of 1.58 nm² by 22.5 Å, with a dipole correction. Its k-mesh is 2×2 shifted for structures and 2×2 shifted for energies, which are extrapolated from a Gaussian smearing of 0.2 eV. Each energy had a search for lower electronic states. rev-vdW-DF2's also tested for a magnet, and the other methods have spin only where it found one. In a bond or a structure the slab's atoms are marked (s) and the layer's (l), and z is from the slab's highest atom under the layer alone. Atoms count as bonded within 1.22 times the sum of their covalent radii plus 0.1 Å, and hollows of different stacking aren't told apart. Wavenumbers are with the slab held still, so by the reduced mass the stretch of a bond to one of its atoms is too low, by up to about half where that atom is much the lighter. The layer is held still too, so the stretch of a heavy atom's bond to one of its light atoms can be several times too low. The layer's copies are spectators, and whatever the equation names is added to them. Every structure has that same count, which stay whole on the slab but are arranged anew, and its energy is taken against the layer alone, as its own search arranged it, which needn't be the lowest way. What is added can squeeze the spectators into the rest of a small cell, which can cost more than on a wide face at this coverage. Only a metal atom that is added, bare or in a complex, may bond to spectators, and not if one of its ligands is their like. Any other bond to one counts as another species, and so as another step. Whether such a layer would form, or last at a process's temperature, isn't tested here.", "the_layer_alone_in_rev-vdW-DF2": {"copies_by_their_bonds": {"F to 1 Si": 8}}, "known_errors": ["Against 9 binding energies of H, O and small molecules on Ru, Rh and Ir, derived from measurements, the mean absolute error was 0.33 eV (29% of the mean size) in rev-vdW-DF2, 0.49 (43%) in r²SCAN+rVV10, 0.33 (29%) in optB88-vdW and 0.29 (25%) in RPBE. In rev-vdW-DF2, all of them were too strong. RPBE's error is mostly that of NH₃ and two alkanes, which it binds too weakly or not at all. In rev-vdW-DF2, 7 differences between them of over 0.2 eV (0.61 on average) were 25% off, and 100% had the right sign. So rev-vdW-DF2 missed our pass mark (0.2 eV and 25%, with differences under 50% off and 85% right in sign). Trends between faces are barely tested. No measured case had a halogen, a precursor or a large ligand, or was on Mo or a compound.", "That check is of clean faces. Among spectators only two values were checked, water's binding among O on Ru and CO's barrier to burning among O on Rh (with 0.44 of a layer, against the measured 0.5), and the mean absolute error was 0.18 eV (20% of the mean size) in rev-vdW-DF2, 0.33 (37%) in r²SCAN+rVV10, 0.18 (21%) in optB88-vdW and 0.27 (30%) in RPBE. These are too few for a pass.", "A lower arrangement may exist. A fragment that is no step's reactant has seldom had such a start.", "Of 161 random states and tops on covered faces, a search twice as long from another seed found one lower by over 0.1 eV for 29 (18%), by 1.12 eV at most, and only a higher one for 25. It found one for 1 of the 2 that had none.", "In 14 random cases with no spin in the narrower cells, VASP's r²SCAN+rVV10 gave the saddles' heights over their two ends within 0.008 eV of this program's on average (1.0% of their mean size), and 0.04 eV at worst."], "search": "The learned potential PET-MAD relaxed 60 starts, and then 32 changes to the lowest. Some were set aside, as one of the slab's atoms left its site (20 starts). Another learned potential relaxed the lowest again. DFT relaxed 3 of the proposed structures.", "reaction": "CH3(g) → CH3*", "its_energy_eV": {"covered": {"rev-vdW-DF2": -2.14, "r²SCAN+rVV10": -2.07, "optB88-vdW": -2.22, "RPBE": -1.65, "range": "0.57 eV, 28% of their mean size (0.15 eV without RPBE)", "signs": "agree"}, "clean": {"rev-vdW-DF2": -3.03, "r²SCAN+rVV10": -3.08, "optB88-vdW": -2.99, "RPBE": -2.65}}, "rise_from_the_clean_face_eV": {"rev-vdW-DF2": 0.88, "r²SCAN+rVV10": 1.01, "optB88-vdW": 0.77, "RPBE": 1.01, "range": "0.24 eV, 26% of their mean size (0.24 eV without RPBE)", "signs": "agree"}, "in_rev-vdW-DF2": {"bonded": "C to 1 Si", "bonded_on_the_clean_face": "C to 1 Si", "bonds_to_the_slab_Å": {"C1–Si(s)": [1.87]}, "own_bonds_Å": {"C1–H2": 1.1, "C1–H3": 1.1, "C1–H4": 1.1}, "bader_charge_e": -0.58, "bader_charges_e": {"C1": -0.73, "H2": 0.06, "H3": 0.05, "H4": 0.05}, "work_function_eV": {"the_layer_alone": 6.17, "with_it": 5.88}, "to_the_nearest_spectators_Å": ["H2–F(l) 2.76", "H3–F(l) 2.87", "H4–F(l) 4.44"], "structure_Å": "C1 0.00 0.00 1.89; H2 -0.85 -0.52 2.35; H3 0.12 0.99 2.36; H4 0.92 -0.59 2.05; Si(s) -0.33 0.22 0.06; F(l) -2.88 -2.25 1.62; F(l) 0.68 3.68 1.55; F(l) 4.67 -2.90 1.57"}, "notes_on_the_results": {"doubts": ["CH3*, with the layer, moves an atom of the slab by about 1.75 Å, so it doesn't simply lie on the face as that was cut."]}, "run_times": ["a search for a fragment's layers with the learned potential PET-MAD (120 atoms): 4,439 s on 16 vCPUs (AMD EPYC).", "anneals by molecular dynamics, and relaxations with a learned potential, and not DFT (104 atoms): 102 s on one shared H100.", "relaxations with a learned potential, and not DFT, 2 runs (104 to 108 atoms): 1 s each on one shared H100.", "rev-vdW-DF2 relaxation of a slab in our DFT code, 6 runs (104 to 108 atoms): 104 to 332 s each on 16 vCPUs (AMD EPYC, Intel Xeon).", "rev-vdW-DF2 single point on a slab in our DFT code, with a search for lower electronic states, 4 runs (104 to 108 atoms): 64 to 875 s each on 16 vCPUs (AMD EPYC, Intel Xeon).", "a search for a fragment's poses with the learned potential PET-MAD (100 atoms): 195 s on 16 vCPUs (Intel Xeon).", "a search for a fragment's poses among spectators with the learned potential PET-MAD (108 atoms): 574 s on 16 vCPUs (Intel Xeon).", "r²SCAN+rVV10 single point on a slab in our DFT code, with a search for lower electronic states, 2 runs (104 to 108 atoms): 207 to 239 s each on 16 vCPUs (Intel Xeon).", "optB88-vdW single point on a slab in our DFT code, with a search for lower electronic states, 2 runs (104 to 108 atoms): 146 to 160 s each on 16 vCPUs (Intel Xeon).", "RPBE single point on a slab in our DFT code, with a search for lower electronic states, 2 runs (104 to 108 atoms): 44 to 72 s each on 16 vCPUs (AMD EPYC, Intel Xeon).", "rev-vdW-DF2 force constants of an adsorbate by finite differences in our DFT code (108 atoms): 437 s on 16 vCPUs (AMD EPYC)."]}